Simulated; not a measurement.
{"formula": "RhZn2", "space_group": "Cmcm", "property": "orbital make-up of the electronic states", "method": {"name": "r²SCAN, with Löwdin's projections of the states", "program": "our DFT code", "known_error": "In our tests on 61 crystals, our DFT code and VASP agreed within 0.05 eV on a centre and 1 point on a share nine times in ten, but another choice of orbitals often changes a share by 10 to 60% of itself, and typically moves a centre by 0.1 eV, or by 0.3 for an early metal's d and 0.7 for a metal's p."}, "notes": ["Our DFT code projects the states on free atoms' orbitals, made orthogonal by Löwdin's method, and our own script averages over energy, so counts and shares are approximate.", "A shell's centre is the mean energy of the middle 80% of its filled states, over all its element's atoms, and its marks are the means around their 10% and 90% points. Its count includes its share of the bonds, so a formally empty shell has one too.", "In our tests against measurement (in arXiv:1505.05245 and arXiv:2007.11150), r²SCAN put the d states of Zn and Cd 1.6 to 3.2 eV too high.", "Energies are from the Fermi level, and states are counted down to −12 eV, or −17 for Zn 3d. A shell may have gaps between its marks, so its centre is a mean and needn't be a level. Weight in a distant band can pull a mark far out, and the centre too.", "Densities of states are of both spins, and are converged to about 5%, except beside narrow peaks and in dips. Those at the Fermi level are averaged over about 0.1 eV, so beside a steep edge they take in its tail."], "caution": "Some of these results are doubtful; see the notes after them.", "structure": {"cell": {"a": 3.001, "b": 12.97, "c": 4.143}, "sites": [["Rh", "4c", 0, 0.1016, 0.25], ["Zn", "4c", 0, 0.4354, 0.25], ["Zn", "4c", 0, 0.767, 0.25]], "relaxed_in": "r²SCAN", "starting_structure": "a calculated one from the Alexandria database"}, "values": {"filled_shells": {"Rh 4d": {"electrons_per_atom": 8.8, "centre_eV": -2.22, "lower_mark_eV": -4.9, "upper_mark_eV": -1.0}, "Zn 3d": {"electrons_per_atom": 10.0, "centre_eV": -7.28, "lower_mark_eV": -7.9, "upper_mark_eV": -6.6}}, "states_at_the_fermi_level_per_eV_per_atom": 0.21, "mean_states_per_eV_per_atom_in_ranges_from_the_fermi_level": {"−1.5 to 0 eV": 0.77, "−0.3 to 0 eV": 0.26, "0 to 0.3 eV": 0.19, "0 to 1.5 eV": 0.28}, "shares_at_the_fermi_level_percent": {"Rh 4d": 42, "Zn 3d": 2, "the rest": 55}, "states_at_the_fermi_level_per_eV_per_atom_of_its_element": {"Rh 4d": 0.27, "Zn 3d": 0.008}}, "ground_state": {"method": "r²SCAN", "program": "our DFT code", "energy_above_hull_meV_per_atom": 0, "magnetic_order": "none"}, "notes_on_the_results": {"notes": ["Within 1.5 eV of the Fermi level the density of states, per eV and atom and averaged over about 0.1 eV, is highest (1.45) at −1.35 eV. Within 1.5 eV of the Fermi level it is lowest (0.17) at +0.50 eV.", "The rest of the states lies in shells that aren't named, such as most elements' outer s, or in no orbital, as between the atoms. At the Fermi level it is so large that the named shells are a poor description. Most metals' empty p shells aren't projected on, so their neighbours' counts and shares take in part of that weight."]}, "run_times": {"this_property": ["Our DFT code, r²SCAN single point with density of states (6 atoms, 1,296 k-points, 7,744-point k-mesh for the density of states): 27 s on 16 vCPUs (AMD EPYC)."]}}